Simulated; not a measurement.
{"material": "amorphous Be₀.₆Sr₀.₄O₁ on monolayer MoTe₂", "family": "amorphous insulators on monolayer channels", "design": {"channel": "MoTe2", "host": "Be", "guest": "Sr", "share": 0.4, "nitrogen": 0}, "what": "one cell of amorphous Be₀.₆Sr₀.₄O₁", "formula": "Be38Sr25O63", "method": "Quenched from the melt with the learned potential PET-MAD, which also gave the vibrations, and relaxed with its cell in r²SCAN (our DFT code). The gap with vibrations is from one snapshot, so its difference from the gap at rest is noisy. A gap is at Γ. It passes over one filled level for every 20 anions, and up to as many empty ones that are spread over fewer than ten atoms. The optical permittivity is from r²SCAN in VASP.", "check_against_measurements": {"summary": "This method failed its check, against 20 barriers for holes by photoemission on MoS₂ and WS₂ of one or more layers. A change of insulator was 1.31 eV off (root mean square), where 0.5 was allowed and predicting no change gives 1.28. The values were 1.0 eV off, and the worst, one each of TiO₂ and ZnO, 2.5 eV. Three changes of channel on silica were 0.95 eV off, against 0.57. Six conduction edges by internal photoemission were from 0.4 eV too low to 1.4 eV too high. These figures are from before hydrogen was tethered to the anions in the melt. The channel's gap, which the barrier for electrons subtracts, is unchecked, as are the density, the permittivity and the bonds.", "properties": {}}, "caveats": ["By our own rule, a cell is partly crystallised if its cations' strongest Bragg peak is over half a perfect crystal's. Glassy ones have 0.15 to 0.4 of it, and some lie between.", "The hybrid's gaps of these glasses can miss those of real films by about 2 eV either way. Silica's is 9.9 eV against a measured 8.9 (Afanas'ev and Stesmans, 2000)."], "quench_ps": 14.4, "partly_crystallised": false, "density_g_cm3": 3.665, "optical_permittivity_zz": 2.922, "gap_ev": {"r2scan": 3.961, "hse06": 4.977, "dielectric_dependent_pbe0": 6.532, "dielectric_dependent_pbe0_with_vibrations": 6.37}, "cations": {"Be": {"anions_around": 3.421, "median_bond_angstrom": 1.582}, "Sr": {"anions_around": 6.44, "median_bond_angstrom": 2.566}}, "largest_force_left_ev_angstrom": 0.043, "structure_from_learned_potential": {"lattice_angstrom": [[11.693, 0.0, 0.0], [0.0, 11.693, 0.0], [0.0, 0.0, 11.693]], "sites_fractional": [["O", 0.3511, 0.9771, 0.3707], ["Sr", 0.1403, 0.4557, 0.0666], ["O", 0.9749, 0.8253, 0.8486], ["Be", 0.6624, 0.1029, 0.2774], ["O", 0.1295, 0.9057, 0.5516], ["O", 0.6104, 0.2137, 0.1997], ["O", 0.5868, 0.9926, 0.2779], ["Sr", 0.8913, 0.491, 0.7798], ["Be", 0.0866, 0.2369, 0.236], ["Be", 0.5668, 0.7307, 0.5215], ["O", 0.0718, 0.7211, 0.3401], ["O", 0.3107, 0.5309, 0.9556], ["O", 0.6755, 0.4742, 0.718], ["O", 0.8112, 0.6635, 0.8808], ["Sr", 0.2882, 0.1474, 0.4895], ["O", 0.3927, 0.8317, 0.8804], ["Be", 0.2806, 0.8931, 0.8475], ["O", 0.0161, 0.3207, 0.3208], ["Be", 0.4729, 0.0113, 0.6373], ["Be", 0.4718, 0.328, 0.5798], ["Be", 0.8697, 0.0572, 0.3242], ["Be", 0.7429, 0.2387, 0.1891], ["Sr", 0.8688, 0.6833, 0.3448], ["Be", 0.5772, 0.2537, 0.3284], ["Be", 0.4356, 0.5749, 0.9403], ["Be", 0.5837, 0.57, 0.7278], ["O", 0.4965, 0.6171, 0.0469], ["Be", 0.1468, 0.7871, 0.6158], ["Sr", 0.5591, 0.6967, 0.2426], ["Be", 0.6788, 0.2061, 0.881], ["O", 0.6079, 0.3879, 0.3343], ["O", 0.2343, 0.5391, 0.7461], ["O", 0.8635, 0.9268, 0.3162], ["O", 0.5791, 0.269, 0.8023], ["Be", 0.6675, 0.3673, 0.7879], ["O", 0.7142, 0.9254, 0.8577], ["O", 0.9989, 0.5333, 0.227], ["Sr", 0.5337, 0.4355, 0.1374], ["O", 0.2229, 0.5961, 0.2218], ["Be", 0.5084, 0.9249, 0.1795], ["Sr", 0.1224, 0.3101, 0.7007], ["O", 0.1009, 0.2596, 0.113], ["O", 0.4201, 0.5187, 0.3097], ["O", 0.2219, 0.4204, 0.366], ["Be", 0.5667, 0.1814, 0.7038], ["Be", 0.741, 0.4442, 0.2664], ["Be", 0.9458, 0.4331, 0.2967], ["Be", 0.2287, 0.5896, 0.8656], ["O", 0.3535, 0.3075, 0.6331], ["Sr", 0.8292, 0.2727, 0.4818], ["O", 0.066, 0.5048, 0.6057], ["O", 0.0503, 0.7024, 0.6802], ["O", 0.772, 0.9601, 0.6356], ["Sr", 0.296, 0.4848, 0.5454], ["O", 0.6469, 0.1509, 0.9946], ["Sr", 0.3813, 0.3508, 0.8436], ["O", 0.5629, 0.2307, 0.5834], ["O", 0.6611, 0.7194, 0.4305], ["Sr", 0.0576, 0.9182, 0.0123], ["Be", 0.326, 0.9361, 0.2239], ["O", 0.1691, 0.0831, 0.6997], ["Be", 0.8939, 0.7576, 0.932], ["Be", 0.6981, 0.002, 0.7398], ["Sr", 0.9189, 0.2543, 0.0167], ["O", 0.4135, 0.0337, 0.167], ["O", 0.4931, 0.443, 0.5163], ["Sr", 0.2812, 0.7536, 0.3801], ["O", 0.5884, 0.6721, 0.6417], ["Be", 0.4995, 0.4458, 0.3867], ["O", 0.7623, 0.12, 0.7975], ["Sr", 0.3036, 0.7362, 0.066], ["O", 0.5844, 0.8719, 0.0827], ["O", 0.4582, 0.799, 0.4964], ["O", 0.9146, 0.253, 0.6779], ["O", 0.9396, 0.109, 0.4267], ["Be", 0.556, 0.1452, 0.4753], ["O", 0.4509, 0.2696, 0.0378], ["O", 0.1989, 0.8492, 0.7468], ["O", 0.7741, 0.3182, 0.8537], ["Be", 0.2883, 0.5052, 0.2921], ["Be", 0.8009, 0.0232, 0.8895], ["Sr", 0.8255, 0.7743, 0.7029], ["O", 0.979, 0.4404, 0.9496], ["Be", 0.2131, 0.1077, 0.8233], ["O", 0.2479, 0.0068, 0.9067], ["O", 0.1316, 0.139, 0.3104], ["O", 0.895, 0.0458, 0.9742], ["O", 0.7869, 0.3557, 0.1629], ["Sr", 0.7751, 0.9408, 0.1158], ["Be", 0.9908, 0.6106, 0.5895], ["Be", 0.0967, 0.6183, 0.2666], ["O", 0.8349, 0.4489, 0.3677], ["Be", 0.4513, 0.0596, 0.3021], ["Be", 0.4206, 0.9303, 0.4821], ["Be", 0.5573, 0.2039, 0.0743], ["Be", 0.0885, 0.7633, 0.8078], ["O", 0.6705, 0.1623, 0.4006], ["O", 0.4647, 0.1849, 0.3698], ["O", 0.2037, 0.9119, 0.1727], ["Sr", 0.6965, 0.5285, 0.5126], ["Be", 0.8285, 0.2301, 0.7666], ["Sr", 0.9726, 0.0389, 0.6348], ["O", 0.8005, 0.1251, 0.2297], ["Be", 0.049, 0.1841, 0.4053], ["O", 0.5212, 0.0201, 0.5155], ["O", 0.7092, 0.563, 0.2143], ["Sr", 0.6137, 0.7434, 0.9265], ["Sr", 0.694, 0.9277, 0.4501], ["O", 0.4103, 0.8274, 0.2207], ["Be", 0.2138, 0.9599, 0.653], ["Sr", 0.4988, 0.0032, 0.9378], ["O", 0.8961, 0.7775, 0.0615], ["O", 0.1561, 0.6922, 0.9044], ["Sr", 0.2695, 0.1499, 0.0708], ["Be", 0.1494, 0.6008, 0.6625], ["O", 0.8698, 0.6298, 0.5581], ["O", 0.3513, 0.9649, 0.6187], ["Be", 0.1209, 0.3514, 0.4038], ["Sr", 0.3868, 0.7375, 0.6963], ["Sr", 0.0776, 0.9307, 0.3423], ["O", 0.1106, 0.26, 0.4993], ["O", 0.5545, 0.0508, 0.7329], ["O", 0.4958, 0.5734, 0.8235], ["Sr", 0.8558, 0.5624, 0.0678], ["O", 0.2213, 0.2289, 0.8712], ["O", 0.2274, 0.6833, 0.5718]]}, "structure_after_r2scan": {"lattice_angstrom": [[11.424, -0.234, -0.082], [-0.234, 11.703, 0.276], [-0.082, 0.276, 12.01]], "sites_fractional": [["O", 0.3462, 0.9725, 0.3729], ["Sr", 0.1351, 0.4614, 0.0754], ["O", 0.9755, 0.8251, 0.8404], ["Be", 0.6642, 0.1069, 0.277], ["O", 0.1219, 0.9038, 0.557], ["O", 0.6184, 0.2238, 0.1965], ["O", 0.5868, 0.9953, 0.2798], ["Sr", 0.9021, 0.4995, 0.7937], ["Be", 0.0863, 0.2362, 0.2371], ["Be", 0.5666, 0.7258, 0.5237], ["O", 0.0763, 0.7184, 0.3359], ["O", 0.3106, 0.5257, 0.9591], ["O", 0.6775, 0.4768, 0.7234], ["O", 0.8058, 0.6615, 0.8766], ["Sr", 0.2857, 0.1451, 0.4854], ["O", 0.4002, 0.8261, 0.8787], ["Be", 0.2873, 0.8872, 0.8439], ["O", 0.011, 0.3165, 0.3149], ["Be", 0.4753, 0.0096, 0.6315], ["Be", 0.4691, 0.3292, 0.5768], ["Be", 0.8725, 0.0539, 0.3245], ["Be", 0.756, 0.2481, 0.2061], ["Sr", 0.8697, 0.6757, 0.3493], ["Be", 0.577, 0.2555, 0.323], ["Be", 0.4372, 0.577, 0.9449], ["Be", 0.5914, 0.5738, 0.7386], ["O", 0.4923, 0.623, 0.0513], ["Be", 0.1451, 0.7843, 0.6182], ["Sr", 0.5618, 0.7033, 0.2411], ["Be", 0.6832, 0.2033, 0.8764], ["O", 0.6016, 0.3897, 0.3306], ["O", 0.2437, 0.5435, 0.7511], ["O", 0.864, 0.9241, 0.3134], ["O", 0.5805, 0.2628, 0.7956], ["Be", 0.673, 0.3636, 0.7844], ["O", 0.711, 0.9245, 0.8589], ["O", 0.992, 0.5345, 0.2243], ["Sr", 0.518, 0.44, 0.1415], ["O", 0.2217, 0.6006, 0.2181], ["Be", 0.5067, 0.9322, 0.1812], ["Sr", 0.1274, 0.298, 0.6932], ["O", 0.1038, 0.2586, 0.1158], ["O", 0.4208, 0.5273, 0.3075], ["O", 0.2188, 0.4274, 0.3683], ["Be", 0.5653, 0.1805, 0.6983], ["Be", 0.7309, 0.4511, 0.281], ["Be", 0.9236, 0.4214, 0.2781], ["Be", 0.2292, 0.5855, 0.8688], ["O", 0.35, 0.3099, 0.6329], ["Sr", 0.8403, 0.2718, 0.4844], ["O", 0.0667, 0.5021, 0.6139], ["O", 0.0505, 0.693, 0.6884], ["O", 0.7639, 0.9572, 0.6384], ["Sr", 0.2906, 0.4879, 0.5449], ["O", 0.6544, 0.1576, 0.9946], ["Sr", 0.385, 0.3569, 0.8421], ["O", 0.5593, 0.2316, 0.5779], ["O", 0.6568, 0.7129, 0.4318], ["Sr", 0.0563, 0.9163, 0.0034], ["Be", 0.3206, 0.9366, 0.2143], ["O", 0.1734, 0.0775, 0.6981], ["Be", 0.8868, 0.7608, 0.9225], ["Be", 0.6947, 0.9999, 0.7399], ["Sr", 0.913, 0.2507, 0.0218], ["O", 0.4114, 0.0384, 0.1701], ["O", 0.4903, 0.4441, 0.5095], ["Sr", 0.2866, 0.7497, 0.3801], ["O", 0.592, 0.6714, 0.6448], ["Be", 0.4981, 0.4503, 0.3836], ["O", 0.7609, 0.1176, 0.7971], ["Sr", 0.306, 0.7367, 0.0639], ["O", 0.5803, 0.8811, 0.0868], ["O", 0.4618, 0.8011, 0.5015], ["O", 0.9197, 0.2436, 0.6751], ["O", 0.9349, 0.101, 0.43], ["Be", 0.557, 0.1485, 0.4714], ["O", 0.4573, 0.2744, 0.033], ["O", 0.2028, 0.8441, 0.7471], ["O", 0.7833, 0.3143, 0.8456], ["Be", 0.2864, 0.5125, 0.2918], ["Be", 0.8021, 0.0216, 0.8876], ["Sr", 0.8183, 0.7679, 0.6965], ["O", 0.9691, 0.4428, 0.9655], ["Be", 0.2201, 0.1004, 0.8184], ["O", 0.2605, 0.9995, 0.9007], ["O", 0.1316, 0.1402, 0.3163], ["O", 0.8984, 0.0466, 0.9709], ["O", 0.8126, 0.3652, 0.1913], ["Sr", 0.7777, 0.9463, 0.1189], ["Be", 0.9922, 0.6078, 0.5941], ["Be", 0.0936, 0.6178, 0.2632], ["O", 0.8308, 0.4532, 0.3764], ["Be", 0.4463, 0.0583, 0.3032], ["Be", 0.4182, 0.9302, 0.4843], ["Be", 0.5668, 0.2118, 0.0713], ["Be", 0.0889, 0.7589, 0.8076], ["O", 0.6726, 0.1701, 0.3952], ["O", 0.4621, 0.1837, 0.364], ["O", 0.196, 0.9226, 0.1643], ["Sr", 0.6966, 0.5246, 0.5229], ["Be", 0.8346, 0.2262, 0.7648], ["Sr", 0.9701, 0.0336, 0.6345], ["O", 0.8052, 0.1275, 0.2318], ["Be", 0.045, 0.1802, 0.4041], ["O", 0.5244, 0.022, 0.513], ["O", 0.7033, 0.5641, 0.2138], ["Sr", 0.6177, 0.7492, 0.9364], ["Sr", 0.6925, 0.9251, 0.4513], ["O", 0.4039, 0.8297, 0.2202], ["Be", 0.2132, 0.9563, 0.6536], ["Sr", 0.5001, 0.0058, 0.9342], ["O", 0.8823, 0.7828, 0.0476], ["O", 0.1524, 0.6825, 0.905], ["Sr", 0.267, 0.148, 0.0635], ["Be", 0.1533, 0.5989, 0.6683], ["O", 0.8731, 0.6353, 0.5555], ["O", 0.3502, 0.9624, 0.6124], ["Be", 0.1141, 0.3521, 0.3982], ["Sr", 0.3905, 0.7357, 0.6994], ["Sr", 0.0826, 0.9288, 0.3429], ["O", 0.1039, 0.259, 0.495], ["O", 0.5529, 0.0489, 0.7282], ["O", 0.5053, 0.575, 0.8351], ["Sr", 0.8503, 0.5685, 0.0706], ["O", 0.2239, 0.2203, 0.865], ["O", 0.2256, 0.6858, 0.5746]]}, "run_times": ["r²SCAN and HSE06 on the channel in our DFT code, 2 runs (3 to 12 atoms): 17 to 235 s each on 16 vCPUs (AMD EPYC, Intel Xeon).", "melt, quench and vibrations of the glass with PET-MAD, 6 runs (126 atoms): 2,627 to 2,854 s each on 4 vCPUs (AMD EPYC).", "r²SCAN relaxation of the glass in our DFT code, 6 runs (126 atoms): 88 to 241 s each on 16 vCPUs (AMD EPYC).", "levels of the glass in our DFT code, once with HSE06 and twice with dielectric-dependent PBE0, 6 runs (126 atoms): 231 to 379 s each on 16 vCPUs (AMD EPYC).", "melt and quench of the film with PET-MAD, 16 runs (182 atoms): 2,975 to 3,681 s each on 4 vCPUs (AMD EPYC).", "relaxation of the sheet on the film with PET-MAD and D3, 16 runs (218 atoms): 754 to 1,053 s each on 4 vCPUs (AMD EPYC).", "r²SCAN+rVV10 relaxation of the stack in our DFT code, 16 runs (218 atoms): 121 to 629 s each on 16 vCPUs (AMD EPYC, Intel Xeon)."]}